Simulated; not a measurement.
{"formula": "Ti3NiAl2O", "space_group": "Fd-3m", "property": "surface energy and work function", "of": {"face": "(1 1 0)", "terminations": ["half a plane of Al, with 2 Ti at 0.16 Å beneath it as cut", "half a plane of Al, with Ti2NiAl2O at 1.32 Å beneath it as cut"]}, "method": {"name": "r²SCAN on a slab", "program": "dft", "known_error": "In our r²SCAN tests, work functions were 0.2 eV too low on average and up to 0.7 (37 faces of 16 crystals), and five elements' mean surface energies within 21% of measurement; compounds' are untested."}, "notes": ["The slab has no spin, so any moment that Ni would take up at the face is left out.", "The surface stress is rough: in our test on one face of a metal, it went from 0.8 to 1.9 N/m with the mesh and the thickness.", "The cut leaves half of one plane on each side, and a face that ends in a whole plane can have very different values.", "The cut breaks 22.1 Ti–Ti (2.97 to 3.01 Å), 17.7 Ti–Al (2.69 to 2.94 Å), 7.7 Ni–Al (2.45 Å), 6.6 Ti–Ni (2.93 Å), 6.6 Ti–O (2.11 Å) and 3.3 Al–Al (2.65 Å) bonds per nm², for the two new faces together.", "The slab's two sides differ, so its energy and stress are their means, and any pair of numbers is in the order of the terminations.", "The slab is bare and stoichiometric. A learned potential (PET-OMat) chose its cut and starting positions, from which r²SCAN relaxed it, with its middle held. A reconstruction may have been missed, and no other thickness was tried."], "values": {"mean_surface_energy_J_per_m2": 2.23, "work_function_eV": [3.65, 3.94], "mean_tensile_surface_stress_averaged_over_directions_N_per_m": 1.9, "outer_atoms_move_out_from_slab_middle_A": [{"Al": 0.03}, {"Al": -0.09}]}, "structure": {"origin_choice": 2, "cell": {"a": 11.32}, "sites": [["Ti", "48f", 0.4395, 0.125, 0.125], ["Ni", "16c", 0, 0, 0], ["Al", "32e", 0.2076, 0.2076, 0.2076], ["O", "16d", 0.5, 0.5, 0.5]], "relaxed_in": "r²SCAN", "starting_structure": "a measured one from the Crystallography Open Database", "slab": {"atoms": 84, "thickness_A": 12.0, "surface_cell": {"a": 8.0, "b": 11.32, "gamma": 90.0}}}, "ground_state": {"method": "r²SCAN", "program": "dft", "energy_above_hull_meV_per_atom": 0, "magnetic_order": "none"}, "notes_on_the_results": {"notes": ["Another cut of this face gives 2.18 J/m², as the mean of its two sides."]}, "run_times": {"this_property": ["The learned potential PET-OMat, first guess at the structure, which DFT may not use (28 atoms): 8 s on 4 vCPUs (AMD EPYC).", "The learned potential PET-OMat, screening and relaxations of candidate slabs, 4 runs: from 96 s (at most 112 atoms, 1 face) to 6.7 min (at most 112 atoms, 5 faces) on 16 vCPUs, summing to 15 min.", "r²SCAN relaxation in a fixed cell, 5 runs (cell with vacuum): from 1.9 min (56 atoms, 25 k-points, 6 steps) to 11 min (112 atoms, 15 k-points, 8 steps) on 16 vCPUs (Intel Xeon), summing to 23 min.", "r²SCAN single point, 8 runs: from 39 s (28 atoms, 588 k-points) to 4.2 min (112 atoms, 28 k-points, cell with vacuum) on 16 vCPUs, summing to 15 min.", "Together these used 14 vCPU-hours.", "These runs were for 5 cuts of its faces together."]}}